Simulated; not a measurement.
{"formula": "Ba2RuPtGa6", "space_group": "R-3m", "property": "electric field gradients and quadrupole couplings", "method": {"name": "r²SCAN", "program": "dft", "known_error": "These runs use's own PAW data, which differ from the ground state's."}, "notes": ["The gradients are for atoms at rest. Vzz is the tensor's principal value of largest size. A coupling is the size of eQVzz/h, for the isotope's tabulated quadrupole moment Q (Stone, IAEA, INDC(NDS)-0833, 2021).", "Spin–orbit coupling is left out, which can move the gradients at and beside Pt. In our tests it moved some heavy elements' by next to nothing, and Bi's in Bi₂Se₃ by over half.", "We haven't compared a gradient at Pt with measurement, so the known error doesn't cover it."], "caution": "Some of these results are doubtful; see the notes after them.", "values": {"sites": {"Ba": {"Vzz_1e21_V_per_m2": -8.11, "asymmetry": 0.0, "isotope": "137Ba", "quadrupole_coupling_size_MHz": 46.3, "highest_NQR_line_MHz": 23.1}, "Ru": {"Vzz_1e21_V_per_m2": -0.83, "asymmetry": 0.0, "isotope": "101Ru", "quadrupole_coupling_size_MHz": 9.24, "highest_NQR_line_MHz": 2.77}, "Pt": {"Vzz_1e21_V_per_m2": 8.37, "asymmetry": 0.0, "Vzz_axis": "along c"}, "Ga": {"Vzz_1e21_V_per_m2": -12.1, "asymmetry": 0.31, "isotope": "69Ga", "quadrupole_coupling_size_MHz": 50.1, "highest_NQR_line_MHz": 25.5}}}, "structure": {"cell": {"a": 6.609, "c": 17.684}, "sites": [["Ba", "6c", 0, 0, 0.211], ["Ru", "3a", 0, 0, 0], ["Pt", "3b", 0, 0, 0.5], ["Ga", "18h", 0.1382, 0.8618, 0.6122]], "relaxed_in": "r²SCAN", "starting_structure": "a calculated one from the Alexandria database"}, "ground_state": {"method": "r²SCAN", "program": "dft", "energy_above_hull_meV_per_atom": 44, "magnetic_order": "none"}, "notes_on_the_results": {"notes": ["By Löwdin's projections in the DFT code, Pt's d orbitals hold 8.97 electrons, and dxy + dx²−y² − (dxz + dyz)/2 − dz² is +0.09, with z along the axis of Vzz. These counts move charge from anions to cations, so they compare only between sites with like neighbours, and to about 0.03 electron. A positive imbalance makes Vzz more positive, but uneven p orbitals, which aren't counted, often outweigh it.", "The gradient at Pt is what is left of large parts that cancel.", "At Ba, Ru and Ga, a coarser mesh of k-points may change the gradient by up to a quarter, or by 0.04 × 10²¹ V/m² where it is small."]}, "run_times": {"this_property": ["r²SCAN single point with electric field gradients (10 atoms, 2,000 k-points): 61 s on 4 vCPUs (Intel Xeon).", "r²SCAN single point with electric field gradients on a coarser k-mesh as a check (10 atoms, 1,024 k-points): 41 s on 4 vCPUs (Intel Xeon).", "r²SCAN single point (10 atoms, 432 k-points): 26 s on 4 vCPUs (AMD EPYC).", "Together these used 8.5 vCPU-minutes."]}}